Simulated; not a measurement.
{"formula": "Rb2WBr6", "space_group": "C2/m", "property": "electric field gradients and quadrupole couplings", "method": {"name": "r²SCAN+U+rVV10 (U = 3 eV on W)", "program": "dft", "known_error": "In our tests on 74 crystals, none a known magnet or with a U, 83 quadrupole couplings lay typically 10% from the measured ones, but small ones can be far off, and in four salts with nearly degenerate d orbitals Fe's Mössbauer splittings were mostly 1.6 to 3 times too large."}, "notes": ["The gradients are for atoms at rest. Vzz is the tensor's principal value of largest size. A coupling is the size of eQVzz/h, for the isotope's tabulated quadrupole moment Q (Stone, IAEA, INDC(NDS)-0833, 2021). A site's number counts its element's sites in the structure's order.", "Spin–orbit coupling is left out, which can move the gradients at and beside W. In our tests it moved some heavy elements' by next to nothing, and Bi's in Bi₂Se₃ by over half.", "We haven't compared a gradient at W with measurement, so the known error doesn't cover it.", "The gradients are those of the magnetic state, whose order, uneven filling of the orbitals or slight distortion can give a site a gradient or an asymmetry that the structure's symmetry forbids. Where it makes a site's atoms differ, the largest is given. An NQR line leaves out the hyperfine field of that order, which would split it.", "The remaining notes are on the crystal's structure and ground state.", "The magnetic orders were compared without spin–orbit coupling, which is strong on W, and can change which is lowest.", "r²SCAN+U+rVV10 can choose the wrong magnetic order, or give one to a crystal that really has none.", "With a U, an order of the d orbitals can distort a crystal far more than it really does."], "caution": "The crystal's structure or ground state is in some doubt; see the notes after the results.", "structure": {"cell": {"a": 12.842, "b": 7.371, "c": 7.375, "beta": 124.73}, "sites": [["Rb", "4i", 0.2499, 0, 0.7493], ["W", "2a", 0, 0, 0], ["Br", "4i", 0.2426, 0, 0.2425], ["Br", "8j", 0.0002, 0.2444, 0.7558]], "relaxed_in": "r²SCAN+U+rVV10 (U = 3 eV on W)", "starting_structure": "a measured one from the Crystallography Open Database"}, "values": {"sites": {"Rb": {"Vzz_1e21_V_per_m2": 0.52, "asymmetry": 0.09, "isotope": "87Rb", "quadrupole_coupling_size_MHz": 1.69, "highest_NQR_line_MHz": 0.848}, "W": {"Vzz_1e21_V_per_m2": 29.1, "asymmetry": 0.39}, "Br1": {"Vzz_1e21_V_per_m2": 26.2, "asymmetry": 0.2, "Vzz_axis": "towards a neighbouring W", "isotope": "79Br", "quadrupole_coupling_size_MHz": 195, "highest_NQR_line_MHz": 98.4}, "Br2": {"Vzz_1e21_V_per_m2": 25.8, "asymmetry": 0.29, "Vzz_axis": "towards a neighbouring W", "isotope": "79Br", "quadrupole_coupling_size_MHz": 193, "highest_NQR_line_MHz": 97.8}}}, "ground_state": {"method": "r²SCAN+U+rVV10", "program": "dft", "energy_above_hull_meV_per_atom": 0, "magnetic_order": "antiferromagnetic"}, "notes_on_the_results": {"notes": ["By Löwdin's projections, Br1's p orbital along the axis of Vzz holds 1.65 electrons, and the two across it 1.91 each on average; Br2's p orbital along the axis of Vzz holds 1.65 electrons, and the two across it 1.90 each on average. These counts move charge from anions to cations, so they compare only between sites with like neighbours, and to about 0.03 electron. In our tests such counts followed large changes of a gradient, but not always those of about 10%.", "The remaining notes are on the crystal's structure and ground state.", "The crystal's structure is within 0.1 Å of space group Fm-3m.", "The crystal's relaxation began in space group Fm-3m with 9 atoms in the primitive cell, and didn't keep that symmetry.", "The electrons with a U may settle in several states, and this is the lowest that a search found in this cell.", "The gap in r²SCAN+U+rVV10 may be too narrow, but a U on Mo or W can also open a gap in a crystal that is really a metal."]}, "run_times": {"this_property": ["r²SCAN+U+rVV10 single point with electric field gradients (18 atoms, 64 k-points, spin-polarised): 23 s on 16 vCPUs (AMD EPYC).", "r²SCAN+U+rVV10 single point (18 atoms, 64 k-points, spin-polarised): 31 s on 16 vCPUs (AMD EPYC).", "Together these used 14 vCPU-minutes."]}}